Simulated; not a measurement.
{"material": "amorphous Si₁₄As₁₁Te₇₅", "family": "selector and phase-change alloys", "design": {"base": "Te", "second": "As", "second_percent": 11, "third": "Si", "third_percent": 14, "fourth": null, "fourth_percent": 0}, "nominal_atomic_percent": {"As": 11.0, "Si": 14.0, "Te": 75.0}, "method": "One cell of this glass, which learned potentials quenched from the melt and DFT then relaxed. One cell's values scatter about the glass's. The melts were cooled under a load, which was chosen to bring six trial glasses near their measured densities. So fast a quench leaves more disorder than a real glass has, and the composition may really crystallise or unmix. VASP then calculated the cells in r²SCAN+rVV10 at one k-point, without spin. A cell counts as relaxed if no force is over 0.15 eV/Å. A learned potential proposes how the ions follow a strain or a field, and directions in which it slides are pinned. That can leave one cell's modulus a fifth too high. The moduli are Voigt's averages, an upper bound. Neighbours are counted within 0.4 Å of the sum of their covalent radii but not across four-membered rings, and their means are over the atoms. The mean bond length averages each kind of bond's median. The formation energy is from the elements' crystals and molecules, whose runs had their own cutoff and k-meshes, with no correction. The electrons' responses are plain r²SCAN's. The spectrum is of independent electrons on a finer mesh, with the empty bands raised by HSE06's shift. Tauc's line is fitted where α is 100,000 to 400,000 per cm. The index is at 1550 nm, from that spectrum alone. The index leaves out the defects' absorption, below the Tauc gap or under 0.25 eV in r²SCAN. A nearly gapless cell's index can be a fifth from the others'.", "check_against_measurements": {"summary": "Against measurements on chalcogenide films and glasses, this method's mean error, and its root-mean-square error in a change, were: density 3% low and 4% (32 cases, and 1 with no value); Young's modulus 14% low and 20% (32 cases); index 7% high and 11% (18 cases); dielectric constant κ 4% high and 24% (8 cases, and 2 with no value); Tauc gap 22% low and 29% (27 cases). Over amorphous materials of all sorts, they were 1% high and 2% for 50 bond lengths, and 1% high and 13% for 53 coordination numbers. Between like materials the Tauc gap did no better than predicting no change. There were too few cases to judge dielectric constant κ. No formation energy or thermal conductivity was compared.", "properties": {"density": {"bar": "met", "least_change_taken_as_resolved": "10%"}, "Young's modulus": {"bar": "missed, with an error in a change of 20%, against a bar of 13% and 44% for predicting no change", "least_change_taken_as_resolved": "22%"}, "refractive index": {"bar": "missed, with an error in a change of 11%, against a bar of 3.5% and 22% for predicting no change", "least_change_taken_as_resolved": "13%"}, "mean bond length": {"bar": "missed, with an error in a change of 2.7% among films, against a bar of 2% and 22% for predicting no change", "least_change_taken_as_resolved": "4%"}, "mean coordination number": {"bar": "missed, with an error in a change of 13% (15% among films), against a bar of 10% and 69% for predicting no change", "least_change_taken_as_resolved": "17%"}}, "failed": {"Tauc gap, between like materials": "an error in a change of 29%, against a bar of 9% and 24% for predicting no change"}}, "atoms_in_the_cell": {"As": 10, "Si": 14, "Te": 73}, "density_g_per_cm3": 5.017, "youngs_modulus_gpa": 16.796, "mean_coordination": 2.392, "mean_bond_length_angstrom": 2.63, "formation_energy_ev_per_atom": 0.058, "static_dielectric_constant": 20.517, "refractive_index": 3.627, "tauc_gap_ev": 1.005, "bulk_modulus_gpa": 13.256, "shear_modulus_gpa": 6.516, "electronic_dielectric_constant": 12.395, "hse06_gap_between_levels_at_gamma_ev": 0.613, "failures": [], "structure_from_the_learned_potential": {"cubic_cell_side_angstrom": 14.954, "positions_angstrom": {"As": [[5.005, 14.831, 9.338], [3.369, 13.884, 5.834], [6.118, 9.016, 13.019], [14.06, 10.568, 14.903], [10.7, 1.884, 10.449], [8.333, 5.965, 7.093], [14.084, 11.579, 7.354], [7.589, 7.429, 11.877], [14.85, 4.209, 5.432], [9.454, 8.921, 12.565]], "Si": [[6.27, 1.642, 6.328], [8.031, 5.587, 13.393], [3.728, 8.772, 7.778], [10.907, 7.012, 12.434], [8.196, 3.835, 4.129], [1.394, 11.381, 8.105], [9.804, 13.725, 9.683], [6.653, 8.103, 0.151], [0.413, 5.397, 2.296], [3.004, 14.715, 8.03], [2.984, 11.635, 6.358], [12.174, 5.025, 9.586], [4.163, 2.632, 13.145], [0.876, 2.202, 0.175]], "Te": [[3.244, 3.065, 0.501], [13.188, 3.544, 11.3], [0.738, 13.569, 5.09], [11.398, 9.077, 9.156], [9.96, 5.978, 10.268], [5.206, 10.569, 6.872], [7.194, 11.875, 0.431], [8.424, 0.82, 9.419], [3.723, 8.024, 12.943], [13.493, 7.972, 0.256], [11.725, 13.466, 3.949], [0.288, 0.536, 1.992], [7.671, 11.914, 3.177], [13.127, 11.094, 9.801], [1.991, 4.073, 3.733], [5.273, 3.008, 8.169], [5.099, 9.158, 1.843], [1.188, 13.602, 9.397], [10.481, 4.445, 3.348], [2.155, 7.853, 6.025], [4.728, 12.51, 10.615], [12.118, 14.64, 10.071], [6.947, 5.926, 4.81], [13.386, 7.543, 12.339], [2.608, 5.637, 7.753], [7.682, 3.691, 11.691], [1.556, 13.37, 0.722], [2.239, 10.551, 4.227], [13.593, 9.277, 6.212], [1.592, 7.314, 1.193], [9.64, 0.015, 2.82], [11.545, 14.151, 6.595], [9.027, 9.015, 0.272], [10.936, 2.177, 1.695], [0.62, 10.772, 12.778], [14.059, 10.172, 3.652], [1.565, 5.352, 12.138], [13.717, 6.15, 4.055], [13.597, 7.134, 9.26], [10.928, 12.988, 0.277], [4.216, 4.684, 11.628], [14.67, 0.761, 6.543], [13.457, 2.174, 4.467], [6.507, 1.739, 13.324], [6.237, 14.138, 7.061], [3.111, 0.551, 12.237], [12.231, 0.205, 14.175], [10.397, 5.451, 14.301], [5.687, 14.221, 0.693], [8.658, 2.356, 6.124], [6.984, 2.416, 2.431], [11.976, 11.119, 13.434], [10.179, 9.391, 5.225], [2.969, 10.418, 14.171], [7.105, 11.347, 9.996], [7.771, 8.356, 7.962], [2.636, 2.175, 7.392], [3.756, 12.988, 2.27], [0.496, 1.269, 12.795], [10.181, 1.691, 13.06], [4.934, 1.845, 4.178], [0.568, 4.601, 9.665], [8.999, 12.477, 11.713], [5.254, 6.953, 8.577], [9.714, 12.278, 7.609], [7.751, 9.175, 3.788], [11.583, 9.026, 2.801], [11.877, 3.942, 7.367], [3.954, 6.778, 2.732], [14.118, 4.063, 0.51], [10.802, 6.487, 6.307], [2.16, 9.531, 9.643], [6.436, 5.608, 0.384]]}}, "structure_relaxed_by_dft": {"cubic_cell_side_angstrom": 15.126, "positions_angstrom": {"As": [[5.079, 14.973, 9.4], [3.383, 14.113, 5.885], [6.237, 9.23, 13.369], [14.206, 10.602, 15.06], [10.791, 1.734, 10.782], [8.481, 6.069, 7.071], [14.358, 11.454, 7.291], [7.672, 7.65, 12.15], [15.028, 4.183, 5.45], [9.596, 9.039, 12.872]], "Si": [[6.281, 1.639, 6.348], [8.097, 5.713, 13.587], [3.833, 8.822, 7.592], [11.017, 7.086, 12.659], [8.224, 3.853, 4.141], [1.492, 11.52, 8.045], [9.759, 13.778, 9.918], [6.772, 8.201, 0.293], [0.399, 5.435, 2.263], [3.051, 14.901, 8.115], [3.105, 11.816, 6.331], [12.219, 5.205, 9.626], [4.205, 2.81, 13.208], [0.913, 2.302, 0.131]], "Te": [[3.279, 3.171, 0.413], [13.366, 3.569, 11.169], [0.76, 13.776, 5.229], [11.494, 9.384, 9.115], [10.034, 6.115, 10.477], [5.315, 10.679, 6.819], [7.274, 11.996, 0.527], [8.578, 0.832, 9.568], [3.847, 8.239, 13.142], [13.722, 8.001, 0.26], [11.946, 13.546, 4.222], [0.352, 0.673, 1.986], [7.733, 12.228, 3.311], [13.451, 11.184, 9.78], [1.964, 4.073, 3.693], [5.165, 2.974, 8.173], [5.196, 9.278, 1.995], [1.262, 13.653, 9.451], [10.543, 4.443, 3.417], [2.322, 7.853, 5.654], [4.591, 12.577, 10.47], [12.105, 14.605, 10.428], [7.04, 5.985, 4.819], [13.536, 7.572, 12.476], [2.476, 5.673, 7.437], [7.782, 3.827, 11.855], [1.479, 13.624, 0.717], [2.341, 10.765, 4.188], [14.335, 9.002, 6.241], [1.55, 7.509, 1.372], [9.932, 15.087, 3.048], [11.773, 14.059, 6.925], [9.17, 9.111, 0.422], [11.151, 2.144, 1.872], [0.63, 10.898, 12.971], [14.281, 10.244, 3.769], [1.7, 5.666, 12.195], [13.82, 6.054, 4.041], [13.586, 7.375, 9.445], [11.196, 12.998, 0.414], [4.314, 4.857, 11.704], [14.725, 0.689, 6.761], [13.555, 2.118, 4.694], [6.553, 1.912, 13.453], [6.391, 14.334, 7.151], [3.132, 0.721, 12.315], [12.374, 0.138, 14.505], [10.458, 5.535, 14.537], [5.711, 14.283, 0.47], [8.654, 2.433, 6.192], [7.068, 2.35, 2.471], [12.081, 11.159, 13.642], [10.384, 9.708, 5.212], [2.943, 10.527, 14.443], [7.032, 11.351, 10.193], [7.721, 8.364, 8.043], [2.528, 2.193, 7.496], [3.763, 13.213, 2.147], [0.52, 1.391, 12.903], [10.379, 1.686, 13.42], [4.971, 1.879, 4.186], [0.533, 4.689, 9.903], [8.814, 12.564, 11.926], [5.227, 6.927, 8.436], [9.741, 12.267, 7.887], [7.909, 9.527, 3.935], [11.881, 9.051, 2.897], [11.927, 4.231, 7.358], [3.951, 6.867, 2.892], [14.307, 4.155, 0.417], [10.923, 6.751, 6.354], [2.19, 9.504, 9.407], [6.5, 5.683, 0.417]]}}, "run_times": ["melt and quench on a learned NEP in LAMMPS, and an anneal on PET-MAD-S 1.6, 6 runs (97 to 102 atoms): 869 to 1,373 s each on 4 vCPUs (AMD EPYC).", "r²SCAN+rVV10 relaxation in VASP, 6 runs (97 to 102 atoms): 1,097 to 2,362 s each on 16 vCPUs (AMD EPYC, Intel Xeon).", "r²SCAN response to a field in VASP, 4 runs (97 to 102 atoms): 4,176 to 7,148 s each on 16 vCPUs (AMD EPYC).", "r²SCAN+rVV10 force constants in VASP, 4 runs (97 to 102 atoms): 641 to 827 s each on 16 vCPUs (AMD EPYC, Intel Xeon).", "r²SCAN+rVV10 elastic constants in VASP, 5 runs (97 to 102 atoms): 1,042 to 1,364 s each on 16 vCPUs (AMD EPYC, Intel Xeon).", "HSE06 levels in VASP, 4 runs (97 to 102 atoms): 172 to 233 s each on 16 vCPUs (AMD EPYC, Intel Xeon).", "r²SCAN optical spectrum in VASP, 4 runs (97 to 102 atoms): 410 to 594 s each on 16 vCPUs (Intel Xeon).", "r²SCAN+rVV10 elastic constants in VASP, with no result: 1,276 s on 16 vCPUs (Intel Xeon)."]}